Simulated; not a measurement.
{"series": "XPS lines: N at the O vacancy of amorphous InGaZn₄O₇ in a stack of amorphous HfO₂ on amorphous InGaZn₄O₇, by its depth at interface 1, amorphous InGaZn₄O₇ under amorphous HfO₂", "what_changes": "its depth, and with it the local bonds and strain, which differ from site to site. The atom with the hole differs too, as each member says", "about": "These values are gathered from the members' own records, and the series may have further members that aren't given here. A pair of members is compared in the methods that have both. The methods disagree on it if two put it in opposite orders, each by more than any stated margin, and it's otherwise too close to tell if one is within that margin. Signs are counted likewise. A percentage is null where the mean size is within the margin. Agreement between methods doesn't show that they're right.", "quantities": [{"quantity": "the change that the defect makes in an atom's Ga 2p binding energy, in eV, with the defect in charge −1", "methods_and_checks": ["XPS binding energies by ΔSCF in VASP 6.6.1, with plane waves to 420 eV and PAW potentials, in the screened hybrid HSE06, the meta-GGA r²SCAN and the GGA PBEsol, each self-consistent. A binding energy is the total energy with one core electron taken from one atom, less the ground state's, with the atoms held. The valence electrons relax about the hole. The hole is spherical and has no spin, and the other core electrons are frozen, so there are no multiplets, spin–orbit splittings, satellites or widths. The structures were relaxed beforehand in our DFT code's HSE06. The runs have the one k-point (¼, ¼, ¼). The electron leaves the cell, and the hole's periodic images are removed by this study's own solution of Komsa and Pasquarello's model, with the layers' calculated optical permittivities. That leaves a lone hole at its nearest interface, with the thick layer on each side going on for ever, and with any layer of under 8.5 Å between them as it is. No layer has free carriers. The defect has the lowest form that a search found near its site, from starts that were built by rule or proposed by learned potentials. It's named as it was built, and its bonds show what it became. Only a few of the added and near atoms have a hole. Most near ones were picked for a bond to an added atom or for the largest change of their potential in our DFT code, so they aren't typical. Each charge has the spin that a search for lower electronic states found in our DFT code, and keeps it with the hole. Of the charges that stayed at the defect, those given are up to three that HSE06 has lowest as the Fermi level crosses the upper half of the gap of amorphous InGaZn₄O₇, with the one at its top, and the neutral one of a bare O vacancy. None under −4 was tried, and those over +4 only for some impurities and added protons. The defect's own images are removed by that model too, with static permittivities, and its cell is lined up with the clean stack at the far atoms. Each binding energy is calculated as a difference from the same line in a gas. A shift uses no measured value. The valence edge of amorphous InGaZn₄O₇ is its bulk's, at the layer's middle in the clean stack, in each functional's own bands, and a crystal's includes spin–orbit coupling. Its distance from this cell's last filled level is our DFT code's, with r²SCAN's for PBEsol. A measurement from the Fermi level is higher by that level's height over the edge. Against measurements, this study's HSE06 values (r²SCAN's at metals) were off on average by 0.32 eV (28.4%) in 55 shifts of atoms at interfaces or defects (with the right sign in 50 of the 51 of 0.3 eV or more), 0.33 eV (12.1%) in 16 shifts between layers (with the right sign in 16 of the 16 of 0.3 eV or more) and 0.42 eV (42% of a typical shift of 1 eV) in 38 lines counted from another element's or from a metal's Fermi level. Our marks are 25% with nine right signs in ten for each of the first two groups, and 0.5 eV for the third. By those, the first misses. Without GeO₂'s values, whose miss led us to change Ge's PAW file, the first group was 0.29 eV (26.6%) off, and the first misses. 49 more measured values have no calculated one. A measured peak's assignment to a bonding is itself often inferred, and some were measured on another shell, as Ga's and Ge's 3d. Of the shifts in the first two groups, Ga's 6 were 0.39 eV (55%) off, too small. As a test of the frozen core, HSE06's shifts between gas molecules were set against all-electron ΔSCF in PySCF: Ga 2p was, on average over 2 shifts, 0.08 eV (5%) too large. Each value is one atom's, in one small model, and atoms of one bonding differ by a few tenths of an eV in a glass. The core is frozen but for the hole."], "members": [{"member": "a vacancy of O, with N (built at O142), 0.9 Å into the amorphous InGaZn₄O₇ from interface 1: Ga6, bonded to the added N, with bonds to three O and one N", "HSE06": -0.56, "r²SCAN": -0.53, "PBEsol": -0.48}, {"member": "a vacancy of O, with N (built at O92), 1.7 Å into the amorphous InGaZn₄O₇ from interface 1: Ga9, bonded to the added N, with bonds to three O and one N", "HSE06": -0.63, "r²SCAN": -0.58, "PBEsol": -0.51}], "agreement": {"margin": 0.1, "all methods": {"on_each_member's_sign": {"agree": 2, "disagree": 0}, "on_each_pair's_order": {"agree": 0, "disagree": 0, "too_close_to_tell": 1}}, "r²SCAN against HSE06": {"on_each_member's_sign": {"agree": 2, "disagree": 0}, "on_each_pair's_order": {"agree": 0, "disagree": 0, "too_close_to_tell": 1}, "mean_difference": 0.04, "mean_absolute_difference_as_percent_of_the_mean_size": 6.7, "mean_absolute_difference_in_changes_between_members_as_percent_of_their_mean_size": null}, "PBEsol against HSE06": {"on_each_member's_sign": {"agree": 2, "disagree": 0}, "on_each_pair's_order": {"agree": 0, "disagree": 0, "too_close_to_tell": 1}, "mean_difference": 0.1, "mean_absolute_difference_as_percent_of_the_mean_size": 16.8, "mean_absolute_difference_in_changes_between_members_as_percent_of_their_mean_size": null}}}, {"quantity": "the added atom's N 1s binding energy from the valence edge of amorphous InGaZn₄O₇, in eV, with the defect in charge −1", "methods_and_checks": ["XPS binding energies by ΔSCF in VASP 6.6.1, with plane waves to 420 eV and PAW potentials, in the screened hybrid HSE06, the meta-GGA r²SCAN and the GGA PBEsol, each self-consistent. A binding energy is the total energy with one core electron taken from one atom, less the ground state's, with the atoms held. The valence electrons relax about the hole. The hole is spherical and has no spin, and the other core electrons are frozen, so there are no multiplets, spin–orbit splittings, satellites or widths. The structures were relaxed beforehand in our DFT code's HSE06. The runs have the one k-point (¼, ¼, ¼). The electron leaves the cell, and the hole's periodic images are removed by this study's own solution of Komsa and Pasquarello's model, with the layers' calculated optical permittivities. That leaves a lone hole at its nearest interface, with the thick layer on each side going on for ever, and with any layer of under 8.5 Å between them as it is. No layer has free carriers. The defect has the lowest form that a search found near its site, from starts that were built by rule or proposed by learned potentials. It's named as it was built, and its bonds show what it became. Only a few of the added and near atoms have a hole. Most near ones were picked for a bond to an added atom or for the largest change of their potential in our DFT code, so they aren't typical. Each charge has the spin that a search for lower electronic states found in our DFT code, and keeps it with the hole. Of the charges that stayed at the defect, those given are up to three that HSE06 has lowest as the Fermi level crosses the upper half of the gap of amorphous InGaZn₄O₇, with the one at its top, and the neutral one of a bare O vacancy. None under −4 was tried, and those over +4 only for some impurities and added protons. The defect's own images are removed by that model too, with static permittivities, and its cell is lined up with the clean stack at the far atoms. Each binding energy is calculated as a difference from the same line in a gas, and put on an absolute scale by the measured N 1s at 405.56 eV in NH₃ (as given in Huang, J. Chem. Theory Comput., 20, 7990, 2024). A shift uses no measured value. The valence edge of amorphous InGaZn₄O₇ is its bulk's, at the layer's middle in the clean stack, in each functional's own bands, and a crystal's includes spin–orbit coupling. Its distance from this cell's last filled level is our DFT code's, with r²SCAN's for PBEsol. A measurement from the Fermi level is higher by that level's height over the edge. Against measurements, this study's HSE06 values (r²SCAN's at metals) were off on average by 0.32 eV (28.4%) in 55 shifts of atoms at interfaces or defects (with the right sign in 50 of the 51 of 0.3 eV or more), 0.33 eV (12.1%) in 16 shifts between layers (with the right sign in 16 of the 16 of 0.3 eV or more) and 0.42 eV (42% of a typical shift of 1 eV) in 38 lines counted from another element's or from a metal's Fermi level. Our marks are 25% with nine right signs in ten for each of the first two groups, and 0.5 eV for the third. By those, the first misses. Without GeO₂'s values, whose miss led us to change Ge's PAW file, the first group was 0.29 eV (26.6%) off, and the first misses. 49 more measured values have no calculated one. A measured peak's assignment to a bonding is itself often inferred, and some were measured on another shell, as Ga's and Ge's 3d. As a test of the frozen core, HSE06's shifts between gas molecules were set against all-electron ΔSCF in PySCF: N 1s was, on average over 5 shifts, 0.07 eV (2%) off. Each value is one atom's, in one small model, and atoms of one bonding differ by a few tenths of an eV in a glass. The core is frozen but for the hole."], "members": [{"member": "a vacancy of O, with N (built at O142), 0.9 Å into the amorphous InGaZn₄O₇ from interface 1: N264, added, with bonds to two Zn, one Ga and one Hf", "HSE06": 393.48, "r²SCAN": 394.26, "PBEsol": 394.77}, {"member": "a vacancy of O, with N (built at O92), 1.7 Å into the amorphous InGaZn₄O₇ from interface 1: N264, added, with bonds to two Zn, one Ga and one In", "HSE06": 393.02, "r²SCAN": 393.8, "PBEsol": 394.39}], "agreement": {"margin": 0.1, "all methods": {"on_each_member's_sign": {"agree": 2, "disagree": 0}, "on_each_pair's_order": {"agree": 1, "disagree": 0}}, "r²SCAN against HSE06": {"on_each_member's_sign": {"agree": 2, "disagree": 0}, "on_each_pair's_order": {"agree": 1, "disagree": 0}, "mean_difference": 0.78, "mean_absolute_difference_as_percent_of_the_mean_size": 0.2, "mean_absolute_difference_in_changes_between_members_as_percent_of_their_mean_size": 0.0}, "PBEsol against HSE06": {"on_each_member's_sign": {"agree": 2, "disagree": 0}, "on_each_pair's_order": {"agree": 1, "disagree": 0}, "mean_difference": 1.33, "mean_absolute_difference_as_percent_of_the_mean_size": 0.3, "mean_absolute_difference_in_changes_between_members_as_percent_of_their_mean_size": 17.4}}}, {"quantity": "the change that the defect makes in an atom's O 1s binding energy, in eV, with the defect in charge −1", "methods_and_checks": ["XPS binding energies by ΔSCF in VASP 6.6.1, with plane waves to 420 eV and PAW potentials, in the screened hybrid HSE06, the meta-GGA r²SCAN and the GGA PBEsol, each self-consistent. A binding energy is the total energy with one core electron taken from one atom, less the ground state's, with the atoms held. The valence electrons relax about the hole. The hole is spherical and has no spin, and the other core electrons are frozen, so there are no multiplets, spin–orbit splittings, satellites or widths. The structures were relaxed beforehand in our DFT code's HSE06. The runs have the one k-point (¼, ¼, ¼). The electron leaves the cell, and the hole's periodic images are removed by this study's own solution of Komsa and Pasquarello's model, with the layers' calculated optical permittivities. That leaves a lone hole at its nearest interface, with the thick layer on each side going on for ever, and with any layer of under 8.5 Å between them as it is. No layer has free carriers. The defect has the lowest form that a search found near its site, from starts that were built by rule or proposed by learned potentials. It's named as it was built, and its bonds show what it became. Only a few of the added and near atoms have a hole. Most near ones were picked for a bond to an added atom or for the largest change of their potential in our DFT code, so they aren't typical. Each charge has the spin that a search for lower electronic states found in our DFT code, and keeps it with the hole. Of the charges that stayed at the defect, those given are up to three that HSE06 has lowest as the Fermi level crosses the upper half of the gap of amorphous InGaZn₄O₇, with the one at its top, and the neutral one of a bare O vacancy. None under −4 was tried, and those over +4 only for some impurities and added protons. The defect's own images are removed by that model too, with static permittivities, and its cell is lined up with the clean stack at the far atoms. Each binding energy is calculated as a difference from the same line in a gas, and put on an absolute scale by the measured O 1s at 539.9 eV in H₂O (as given in Huang, J. Chem. Theory Comput., 20, 7990, 2024). A shift uses no measured value. The valence edge of amorphous InGaZn₄O₇ is its bulk's, at the layer's middle in the clean stack, in each functional's own bands, and a crystal's includes spin–orbit coupling. Its distance from this cell's last filled level is our DFT code's, with r²SCAN's for PBEsol. A measurement from the Fermi level is higher by that level's height over the edge. Against measurements, this study's HSE06 values (r²SCAN's at metals) were off on average by 0.32 eV (28.4%) in 55 shifts of atoms at interfaces or defects (with the right sign in 50 of the 51 of 0.3 eV or more), 0.33 eV (12.1%) in 16 shifts between layers (with the right sign in 16 of the 16 of 0.3 eV or more) and 0.42 eV (42% of a typical shift of 1 eV) in 38 lines counted from another element's or from a metal's Fermi level. Our marks are 25% with nine right signs in ten for each of the first two groups, and 0.5 eV for the third. By those, the first misses. Without GeO₂'s values, whose miss led us to change Ge's PAW file, the first group was 0.29 eV (26.6%) off, and the first misses. 49 more measured values have no calculated one. A measured peak's assignment to a bonding is itself often inferred, and some were measured on another shell, as Ga's and Ge's 3d. Of the shifts in the first two groups, O's 12 were 0.50 eV (32.1%) off. As a test of the frozen core, HSE06's shifts between gas molecules were set against all-electron ΔSCF in PySCF: O 1s was, on average over 15 shifts, 0.02 eV (1%) off. Each value is one atom's, in one small model, and atoms of one bonding differ by a few tenths of an eV in a glass. The core is frozen but for the hole."], "members": [{"member": "a vacancy of O, with N (built at O142), 0.9 Å into the amorphous InGaZn₄O₇ from interface 1: O254, 3.5 Å from the defect's centre, with bonds to three Hf", "HSE06": -0.12, "r²SCAN": -0.11, "PBEsol": -0.1}, {"member": "a vacancy of O, with N (built at O92), 1.7 Å into the amorphous InGaZn₄O₇ from interface 1: O117, 3.4 Å from the defect's centre, with bonds to two Hf and two Zn", "HSE06": -0.18, "r²SCAN": -0.17, "PBEsol": -0.15}], "agreement": {"margin": 0.1, "all methods": {"on_each_member's_sign": {"agree": 1, "disagree": 0, "too_close_to_tell": 1}, "on_each_pair's_order": {"agree": 0, "disagree": 0, "too_close_to_tell": 1}}, "r²SCAN against HSE06": {"on_each_member's_sign": {"agree": 2, "disagree": 0}, "on_each_pair's_order": {"agree": 0, "disagree": 0, "too_close_to_tell": 1}, "mean_difference": 0.01, "mean_absolute_difference_as_percent_of_the_mean_size": 6.7, "mean_absolute_difference_in_changes_between_members_as_percent_of_their_mean_size": null}, "PBEsol against HSE06": {"on_each_member's_sign": {"agree": 1, "disagree": 0, "too_close_to_tell": 1}, "on_each_pair's_order": {"agree": 0, "disagree": 0, "too_close_to_tell": 1}, "mean_difference": 0.025, "mean_absolute_difference_as_percent_of_the_mean_size": 16.7, "mean_absolute_difference_in_changes_between_members_as_percent_of_their_mean_size": null}}}]}